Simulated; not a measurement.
{"material": "amorphous Zn₆₂Al₃₈ oxide", "nominal_atomic_percent": {"Al": 17.35, "O": 54.34, "Zn": 28.31}, "how_its_cells_were_made": "The learned potential PET-MAD-S 1.6 cooled 6 melts of about 102 atoms (starting temperature 3000 to 3200 K) at 66 to 71 K/ps, with its pressure corrected to DFT's, to 45% of their starting temperature, and then to 300 K in a few ps. VASP, in r²SCAN+rVV10 without spin, then relaxed each glass's atoms and volume at 0 K. Springs kept the hot anions from pairing. So fast a quench leaves more disorder than a real glass has, and the composition may really crystallise or unmix.", "cells": 6, "density": {"method": "The volume that VASP's r²SCAN+rVV10 gave after the learned potential's quench.", "known_error": "It was 4% from the measured density (root mean square) in 45 oxide glasses and dense films.", "g_per_cm3": 4.41}, "thermal_conductivity": {"method": "Calculated by the harmonic theory of Allen and Feldman, in r²SCAN+rVV10 without spin, by our plane-wave PAW DFT code. That relaxed each cell's atoms again at its volume, to 0.003 eV/Å, and found its force constants by perturbation theory, at 500 eV and Γ. They were interpolated to 4×4×4 wavevectors, with the long-ranged forces of the Born charges. A mode's diffusivity sums its couplings to the others by the heat flux, and we gave that sum's delta function a Gaussian's standard deviation of 1.1 to 1.2 meV, which is four spacings of the lower half of the modes. The modes have Bose–Einstein statistics, and the structure is frozen at every temperature. Anharmonicity, the long free paths of sound waves, any electrons' heat and a film's interfaces are left out.", "known_error": "It usually reads low, and it failed its check on films. For about 55 bulk oxide glasses at room temperature, it gave a median 0.8 of the measured value, and 0.65 to 1.1 for eight in ten. About a quarter of those were measured as diffusivities, which we multiplied by our own heat capacities. For 19 oxide and nitride films the median was 0.8 too, but that range was 0.5 to 1.6, and it predicted the changes between one laboratory's films no better than assuming none. In–Zn and In–Ga–Zn oxides read 0.45 to 0.75, and no oxide of Hf or Zr could be checked. Other temperatures are nearly unchecked, and the cold values can be much lower still, as Si₃N₄'s was at 100 K.", "numerical_tests": "In tests on three to fourteen oxide cells each, other k-points, a higher cutoff or HSE06 moved the value at 300 K by under 2%. Twice the atoms moved Al₂O₃'s by 2%, and SiO₂'s by −1 ± 8%. VASP's force constants, with our own sum, agreed within 3% in two cells.", "at_300_k_w_per_m_k": 0.789, "its_standard_error_over_the_cells": 0.01, "by_cell_at_300_k_w_per_m_k": {"1": 0.787, "2": 0.753, "3": 0.785, "4": 0.817, "5": 0.776, "6": 0.818}, "thermal_diffusivity_at_300_k_mm2_per_s": 0.311, "by_temperature_w_per_m_k": {"100 K": 0.428, "150 K": 0.57, "200 K": 0.669, "250 K": 0.739, "300 K": 0.789, "400 K": 0.853, "500 K": 0.889, "600 K": 0.911}}, "minimum_thermal_conductivity": {"method": "Cahill and Pohl's formula, for comparison, with the speeds of sound from Voigt's averages of VASP's r²SCAN+rVV10 elastic constants. For those a learned potential proposed how the ions follow a strain.", "known_error": "For about 75 oxides and nitrides, the value at 300 K was a median 1.0 times the measured one, and 0.7 to 1.6 for eight in ten. Such cells' Young's moduli average about a fifth under the measured ones, so the speeds are probably a tenth low.", "longitudinal_and_transverse_speeds_km_per_s": [5.7, 2.89], "at_300_k_w_per_m_k": 1.1, "at_high_temperature_w_per_m_k": 1.2}, "thermodynamics": {"method": "Our harmonic sums over the same r²SCAN+rVV10 modes of our DFT code, at constant volume.", "known_error": "They weren't checked against measurements. They leave out anharmonicity, expansion, the glass transition and the configurational entropy.", "heat_capacity_j_per_g_k": {"100 K": 0.245, "150 K": 0.359, "200 K": 0.451, "250 K": 0.522, "300 K": 0.575, "400 K": 0.646, "500 K": 0.688, "600 K": 0.713}, "vibrational_entropy_at_300_k_j_per_k_and_mole_of_atoms": 19.6, "zero_point_energy_mev_per_atom": 71.9}, "vibrations": {"method": "Our sums over the same harmonic r²SCAN+rVV10 modes and Allen–Feldman diffusivities of our DFT code, with the cells pooled. A participation ratio is 1 where all atoms share a mode's energy equally.", "known_error": "They weren't checked against measurements. In four cells of various glasses, VASP's wavenumbers agreed within about 5 cm⁻¹ (root mean square). So small a cell describes the lowest band poorly, and overstates a localised mode's participation ratio.", "columns": ["per cent of the modes", "their mean diffusivity in mm²/s", "per cent of the conductivity at 300 K", "their mean participation ratio at Γ", "per cent of the infrared intensity at Γ, by the Born charges of every cell"], "by_wavenumber_per_cm": {"0 to 100": [9.7, 0.51, 21.3, 0.23, 1.1], "100 to 200": [20.0, 0.393, 32.8, 0.32, 4.2], "200 to 300": [13.5, 0.297, 15.6, 0.39, 6.2], "300 to 400": [13.1, 0.246, 11.1, 0.37, 12.8], "400 to 500": [12.1, 0.231, 8.4, 0.3, 17.3], "500 to 600": [10.0, 0.2, 5.1, 0.23, 14.6], "600 to 700": [7.7, 0.155, 2.5, 0.17, 14.0], "700 to 800": [7.6, 0.151, 1.9, 0.15, 16.7], "800 to 900": [5.4, 0.161, 1.1, 0.11, 10.8], "900 to 1000": [0.9, 0.065, 0.1, 0.04, 1.8], "1000 to 1100": [0.1, 0.069, 0.0, 0.02, 0.5]}}, "dielectric_response": {"method": "Perturbation theory in r²SCAN+rVV10 by our DFT code, on a shifted 2×2×2 mesh, with the ions' part from the harmonic modes at Γ. One soft mode can dominate that part in a cell, so these are medians over every cell.", "known_error": "These weren't themselves checked against measurements. In 356 oxide cells both constants were a median 2% above those of a method in VASP, whose static constant erred by about 25% against measured oxides. That one was 1.6 to 1.8 times too high for five of nine films with much La or Zr, and only 0.4 to 0.6 of the four highest measured constants, those of Nb₂O₅, SrTa₂O₆, LaLuO₃ and a bismuth borate.", "electronic_dielectric_constant": 3.38, "static_dielectric_constant": 11.3, "mean_born_charges_e": {"Al": 2.67, "O": -1.92, "Zn": 2.04}}, "run_times": ["r²SCAN+rVV10 relaxation, perturbation theory with a field and Allen–Feldman sums in our DFT code, 6 runs (96 to 103 atoms): 447 to 771 s each on 16 vCPUs (AMD EPYC)."]}